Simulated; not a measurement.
{"formula": "Hf3CP", "space_group": "Cmcm", "property": "optical response and colour of a metal", "method": {"name": "r²SCAN", "program": "dft", "known_error": "In our tests on 21 metals, its reflectance near 633 nm missed the measured one by 4 percentage points in the median, but by 19 to 28 in copper, TiN and AuAl₂, and in an earlier test by 38 in VN."}, "notes": ["The spectrum is that of independent particles, without local fields or spin–orbit coupling. The free electrons' damping isn't calculated, but taken as 0.1 eV. The transitions between bands are smeared by 0.1 eV, and their lifetimes, which would smooth peaks and dips, are left out.", "A reflectance is a flat surface's at normal incidence, and the colour is that of its mirror reflection in daylight. They and ε are means over polarisations. The film is free-standing and has that mean ε, and the sunlight is AM1.5G. The sphere is far smaller than the wavelength, and a value for a range is a mean over photon energy.", "The lowest plasmon is taken as the first energy at which ε₁ rises through zero with an ε₂ under 2, or under 5 if that zero is sharp. The strongest peak of energy loss can lie far higher. Over 8 eV ε₁ often grazes zero, so the plasmon can be many eV wide, and another zero could have counted. Its energy hasn't been tested against measurement."], "structure": {"cell": {"a": 3.411, "b": 10.898, "c": 8.543}, "sites": [["Hf", "4c", 0, 0.064, 0.25], ["Hf", "8f", 0, 0.367, 0.059], ["C", "4a", 0, 0, 0], ["P", "4c", 0, 0.7456, 0.25]], "relaxed_in": "r²SCAN", "starting_structure": "a calculated one, made by putting other elements into a structure from the Materials Project or the Crystallography Open Database and relaxing it with the learned potential PET-OMat"}, "values": {"unscreened_plasma_energy_of_free_electrons_eV": 3.36, "least_unscreened_plasma_energy_over_polarisations_eV": 2.83, "polarisation_of_plasmon_and_onset": "along a", "lowest_plasmon_eV": 19.98, "interband_onset_eV": null, "reflectance_percent": {"450 nm": 44, "550 nm": 49, "633 nm": 52, "650 nm": 52}, "permittivity_at_633_nm": {"ε1": 1.4, "ε2": 19}, "interband_ε2": {"0.5 eV": 33, "0.75 eV": 31, "1 eV": 28, "1.25 eV": 28, "1.5 eV": 26, "2 eV": 19, "3 eV": 13, "5 eV": 8.8}, "colour_CIELAB": {"L*": 75, "a*": 2, "b*": 6, "C*": 6}, "sunlight_absorbed_by_an_opaque_piece_percent": 47, "daylight_through_a_10_nm_film_percent": 28, "width_of_hyperbolic_range_eV": 0.0, "absorption_of_a_small_sphere_in_water_um2_per_um3": {"400 to 700 nm": 16, "700 to 1350 nm": 4.9}, "mean_interband_ε2_from_800_to_2500_nm": 29}, "ground_state": {"method": "r²SCAN", "program": "dft", "energy_above_hull_meV_per_atom": 0, "magnetic_order": "none"}, "notes_on_the_results": {"notes": ["The free electrons' plasma energy is 3.36 eV (4.2 along a, 2.9 along b and 2.8 along c). The plasmon is given for light polarised along a, where the crystal conducts best. That polarisation's ε₁ first rises through zero at 0.98 eV, but with an ε₂ of 25 that is too damped to count as a plasmon. The lowest zero that is sharp, or has little loss, is the plasmon at 19.98 eV.", "For light polarised along a, the ε₂ of the transitions between bands is already over 1 at 0.3 eV, the lowest energy that is looked at, so no onset is given. A clear window, in which it stays under 1 just above the plasmon, is looked for only where the plasmon lies under 5 eV.", "At 633 nm, by axis, ε is 2.3 + 19i along a, −0.25 + 21i along b and 2.1 + 18i along c. Depending on the polarisation, it reflects 51% along a, 55% along b and 50% along c, a contrast of 4 points by the unrounded values.", "The absorption of a small sphere of it in water has no strong, clear peak between 0.5 and 5 eV, but rises to 47 μm² per μm³ by 5 eV. The sphere's plasmon needs ε₁ near −3.5 and a small ε₂.", "From 1.78 eV to 2.49 eV, ε₁ is negative for one polarisation and positive for another, and that is the widest of several such stretches. But to count as hyperbolic it has to be larger in size than ε₂ in both, and no such range is 0.05 eV wide. Within that stretch it comes nearest at 2.28 eV, where ε is 2.1 + 15i along a, −1.8 + 16i along b and 2.8 + 14i along c."]}, "run_times": {"this_property": ["r²SCAN single point with independent-particle optics (10 atoms, 432 k-points, 216-point k-mesh for the optics, 167 bands, k·p interpolation between the k-points): 2.4 min on 4 vCPUs (AMD EPYC)."]}}